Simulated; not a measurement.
{"formula": "K2PO3F", "space_group": "Pnma", "property": "surface energy and band edges", "of": {"face": "(1 0 1)", "termination": "2 O, with K at 0.16 Å beneath it as cut"}, "method": {"name": "r²SCAN on a slab, with HSE06 for the band edges that are marked so", "program": "dft", "known_error": "In our tests on ten faces, ionisation energies were on average 0.4 eV off in HSE06 and 0.8 in r²SCAN, and up to 1.1 and 1.7 too low (MgO), and seven faces' affinities 0.3 and 0.4 eV off on average, and up to 0.9 and 1.2; the surface energy is untested."}, "notes": ["The band edges are the crystal's own, and leave out the face's states in the gap.", "The cut breaks 18.7 K–O (2.67 to 2.99 Å) and 5.4 K–P (3.30 Å) bonds per nm², for the two new faces together.", "The slab is bare and stoichiometric. A learned potential (PET-OMat) chose its cut and starting positions, from which r²SCAN relaxed it, with its middle held. A reconstruction may have been missed.", "The remaining notes are on the crystal's structure and ground state.", "The gap in r²SCAN is typically 20 to 30% too narrow, by our tests."], "caution": "Some of these results are doubtful; see the notes after them.", "structure": {"cell": {"a": 7.554, "b": 5.935, "c": 10.075}, "sites": [["K", "4c", 0.0121, 0.25, 0.2196], ["K", "4c", 0.1724, 0.25, 0.5734], ["P", "4c", 0.2366, 0.25, 0.9118], ["O", "4c", 0.3205, 0.25, 0.048], ["O", "8d", 0.2381, 0.5356, 0.334], ["F", "4c", 0.0232, 0.25, 0.9443]], "relaxed_in": "r²SCAN", "starting_structure": "a calculated one from the Materials Project", "slab": {"atoms": 84, "thickness_A": 18.1, "surface_cell": {"a": 5.94, "b": 12.59, "gamma": 90.0}}}, "values": {"surface_energy_J_per_m2": 0.4, "ionisation_energy_eV": 5.89, "electron_affinity_eV": 0.55, "ionisation_energy_hse06_eV": 6.71, "electron_affinity_hse06_eV": 0.31, "gap_at_face_eV": 4.1, "filled_surface_states_above_valence_top_eV": 0.65, "empty_surface_states_below_conduction_bottom_eV": 0.6, "tensile_surface_stress_averaged_over_directions_N_per_m": 0.1, "outer_atoms_move_out_from_slab_middle_A": {"O": -0.09}}, "ground_state": {"method": "r²SCAN", "program": "dft", "energy_above_hull_meV_per_atom": 0, "magnetic_order": "none"}, "notes_on_the_results": {"notes": ["The lowest of the face's empty states lies only 1.15 eV under the vacuum level, and so may reach well outside the face.", "Another cut of this face gives 0.34 J/m²."]}, "run_times": {"this_property": ["The learned potential PET-OMat, first guess at the structure, which DFT may not use (28 atoms): 10 s on 4 vCPUs (AMD EPYC).", "The learned potential PET-OMat, screening and relaxations of candidate slabs, 4 runs (at most 128 atoms): from 2.9 min (1 face) to 16 min (13 faces) on 16 vCPUs, summing to 30 min.", "r²SCAN relaxation in a fixed cell, 10 runs (cell with vacuum): from 24 s (56 atoms, 6 k-points, 7 steps) to 70 s (84 atoms, 9 k-points, 6 steps) on 16 vCPUs, summing to 7.3 min.", "r²SCAN single point, 12 runs (cell with vacuum): from 19 s (56 atoms, 6 k-points) to 52 s (84 atoms, 8 k-points) on 16 vCPUs, summing to 6.5 min.", "r²SCAN single point, 6 runs: from 27 s (28 atoms, 36 k-points) to 57 s (56 atoms, 6 k-points, cell with vacuum) on 4 vCPUs (Intel Xeon), summing to 3.8 min.", "r²SCAN single point with band energies, 5 runs (84 atoms, cell with vacuum): from 59 s (8 k-points, bands at 18 k-points) to 2.4 min (12 k-points, bands at 22 k-points) on 16 vCPUs (Intel Xeon), summing to 8.2 min.", "r²SCAN single point with band energies (28 atoms, 18 k-points, bands at 1 k-point): 16 s on 4 vCPUs (Intel Xeon).", "HSE06 single point, 6 runs: from 20 s (28 atoms, 18 k-points) to 2.5 min (56 atoms, 6 k-points, cell with vacuum) on 16 vCPUs (Intel Xeon), summing to 7.8 min.", "Together these used 16 vCPU-hours.", "These runs were for 5 cuts of its faces together."]}}